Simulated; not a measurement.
{"formula": "Ni2HfGa", "space_group": "Fm-3m", "property": "plasma frequency and Fermi velocity", "method": {"name": "r²SCAN", "program": "The DFT code and BoltzTraP2 26.3.1", "known_error": "In our tests on 28 metals, its plasma frequencies missed the measured ones by 13% in the median and were mostly too high, most of all in the magnets Fe and FeSn, at 1.7 and 2.6 times the measured."}, "notes": ["BoltzTraP2 interpolated the bands from 145 irreducible k-points. The sums over the Fermi surface are at 300 K, without spin–orbit coupling. The plasma frequency is Drude's, unscreened. All electrons are taken to have one mean free path λ, which isn't calculated. Correlations that make electrons heavier are left out.", "The remaining notes are on the crystal's structure and ground state.", "A real form can lie above another if it is made at high pressure or temperature. DFT can also misrank two forms, as r²SCAN puts rutile above anatase, and hcp Co above bcc."], "values": {"plasma_frequency_eV": 4.44, "rms_fermi_velocity_1e5_m_per_s": 3.87, "resistivity_times_mean_free_path_1e-16_ohm_m2": 10.1}, "structure": {"cell": {"a": 6.024}, "sites": [["Ni", "8c", 0.25, 0.25, 0.25], ["Hf", "4a", 0, 0, 0], ["Ga", "4b", 0.5, 0.5, 0.5]], "relaxed_in": "r²SCAN", "starting_structure": "a measured one from the Crystallography Open Database"}, "ground_state": {"method": "r²SCAN", "program": "dft", "energy_above_hull_meV_per_atom": 56, "magnetic_order": "none"}, "notes_on_the_results": {"notes": ["The remaining notes are on the crystal's structure and ground state.", "The crystal lies 56 meV per atom above another structure of this formula, one from Alexandria in space group P6_3/mmc."]}, "run_times": {"this_property": ["r²SCAN single point with band energies, 3 runs (4 atoms, 9×9×9 k-mesh): from 5 s (bands at 56 k-points) to 10 s (bands at 320 k-points) on 4 vCPUs (AMD EPYC), summing to 22 s.", "BoltzTraP2, band interpolation and Boltzmann transport, 2 runs (4 atoms, 3 bands): 5 s (56 irreducible k-points) and 6 s (145 irreducible k-points) on 4 vCPUs (AMD EPYC).", "Together these used 2.2 vCPU-minutes."]}}